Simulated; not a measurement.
{"series": "β-Hydride elimination from NEtMe in B(NEtMe)Z2, in the gas", "what_changes": "the ligand Z, which stays", "about": "These values are gathered from the members' own records, and the series may have further members that aren't given here. A pair of members is compared in the methods that have both. The methods disagree on it if two put it in opposite orders, each by more than any stated margin, and it's otherwise too close to tell if one is within that margin. Signs are counted likewise. A percentage is null where the mean size is within the margin. Agreement between methods doesn't show that they're right.", "quantities": [{"quantity": "the reaction's enthalpy at 298 K, in kJ/mol", "methods_and_checks": ["Single points, in Gaussian bases, on PBE0-D3(BJ) structures, with shared vibrational and spin–orbit terms. CCSD(T) is in a triple-zeta basis, with MP2's correction to quadruple zeta. A member may never have been made. The check that follows covers only the members that are marked as within it. On 16 measured enthalpies of reductive elimination (of H2, CH4, SiH4 or a halogen, mostly from groups 13 and 14), ωB97M-V is off by a mean of 11 kJ/mol (3.7%), and passes the marks that were set beforehand."], "members": [{"member": "BH2(NEtMe) (Z = H)", "ωB97M-V": 238.7, "PBE0-D3(BJ)": 249.6, "r²SCAN-D4": 241.0, "ωB97M(2)": 240.2, "CCSD(T)": 235.5}, {"member": "BMe2(NEtMe) (Z = Me)", "ωB97M-V": 207.9, "PBE0-D3(BJ)": 215.2, "r²SCAN-D4": 205.6, "ωB97M(2)": 210.2, "CCSD(T)": 208.6}, {"member": "BCl2(NEtMe) (Z = Cl)", "ωB97M-V": 211.4, "PBE0-D3(BJ)": 219.2, "r²SCAN-D4": 209.6, "ωB97M(2)": 212.9, "CCSD(T)": 209.2}, {"member": "B(NEtMe)3 (Z = NEtMe, ethylmethylamido)", "ωB97M-V": 139.7, "PBE0-D3(BJ)": 144.6, "r²SCAN-D4": 137.2, "ωB97M(2)": 137.9, "CCSD(T)": 135.8}], "agreement": {"margin": 4.0, "all methods": {"on_each_member's_sign": {"agree": 4, "disagree": 0}, "on_each_pair's_order": {"agree": 5, "disagree": 0, "too_close_to_tell": 1}}, "PBE0-D3(BJ) against ωB97M-V": {"on_each_member's_sign": {"agree": 4, "disagree": 0}, "on_each_pair's_order": {"agree": 5, "disagree": 0, "too_close_to_tell": 1}, "mean_difference": 7.72, "mean_absolute_difference_as_percent_of_the_mean_size": 3.9, "mean_absolute_difference_in_changes_between_members_as_percent_of_their_mean_size": 6.2}, "r²SCAN-D4 against ωB97M-V": {"on_each_member's_sign": {"agree": 4, "disagree": 0}, "on_each_pair's_order": {"agree": 5, "disagree": 0, "too_close_to_tell": 1}, "mean_difference": -1.08, "mean_absolute_difference_as_percent_of_the_mean_size": 1.1, "mean_absolute_difference_in_changes_between_members_as_percent_of_their_mean_size": 5.0}, "ωB97M(2) against ωB97M-V": {"on_each_member's_sign": {"agree": 4, "disagree": 0}, "on_each_pair's_order": {"agree": 5, "disagree": 0, "too_close_to_tell": 1}, "mean_difference": 0.875, "mean_absolute_difference_as_percent_of_the_mean_size": 0.9, "mean_absolute_difference_in_changes_between_members_as_percent_of_their_mean_size": 4.1}, "CCSD(T) against ωB97M-V": {"on_each_member's_sign": {"agree": 4, "disagree": 0}, "on_each_pair's_order": {"agree": 5, "disagree": 0, "too_close_to_tell": 1}, "mean_difference": -2.15, "mean_absolute_difference_as_percent_of_the_mean_size": 1.3, "mean_absolute_difference_in_changes_between_members_as_percent_of_their_mean_size": 4.9}}}, {"quantity": "the saddle point's enthalpy over the separate reactants at 298 K, in kJ/mol", "methods_and_checks": ["Single points, in Gaussian bases, on PBE0-D3(BJ) structures, with shared vibrational and spin–orbit terms. CCSD(T) is in a triple-zeta basis, with MP2's correction to quadruple zeta. A member may never have been made. The check that follows covers only the members that are marked as within it. A check on 9 measured activation energies (of β-hydride elimination from alkyls of B, Al and Ga, and of the decay of SiH4, Si2H6 and GeH4) missed its marks, as only 5 gave a saddle in PBE0. With ωB97M-V added for such saddles, 9 of the same cases give one, and ωB97M-V is off by a mean of 10 kJ/mol (6.3%), and most on Si2H6, whose saddle lies under its products. Its changes between like molecules are 83% off, and too few are clear for a verdict."], "members": [{"member": "BH2(NEtMe) (Z = H)", "note": "In enthalpy the saddle lies below the separate products, so parting those takes more than this barrier.", "ωB97M-V": 206.4, "PBE0-D3(BJ)": 204.6, "r²SCAN-D4": 195.6, "ωB97M(2)": 210.6, "CCSD(T)": 212.2}, {"member": "BMe2(NEtMe) (Z = Me)", "ωB97M-V": 228.9, "PBE0-D3(BJ)": 223.8, "r²SCAN-D4": 215.2, "ωB97M(2)": 231.7, "CCSD(T)": 231.9}, {"member": "BCl2(NEtMe) (Z = Cl)", "ωB97M-V": 241.9, "PBE0-D3(BJ)": 235.9, "r²SCAN-D4": 230.9, "ωB97M(2)": 248.1, "CCSD(T)": 249.8}, {"member": "B(NEtMe)3 (Z = NEtMe, ethylmethylamido)", "ωB97M-V": 283.4, "PBE0-D3(BJ)": 277.3, "r²SCAN-D4": 268.3, "ωB97M(2)": 287.2, "CCSD(T)": 287.0}], "agreement": {"margin": 4.0, "all methods": {"on_each_member's_sign": {"agree": 4, "disagree": 0}, "on_each_pair's_order": {"agree": 6, "disagree": 0}}, "PBE0-D3(BJ) against ωB97M-V": {"on_each_member's_sign": {"agree": 4, "disagree": 0}, "on_each_pair's_order": {"agree": 6, "disagree": 0}, "mean_difference": -4.75, "mean_absolute_difference_as_percent_of_the_mean_size": 2.0, "mean_absolute_difference_in_changes_between_members_as_percent_of_their_mean_size": 5.7}, "r²SCAN-D4 against ωB97M-V": {"on_each_member's_sign": {"agree": 4, "disagree": 0}, "on_each_pair's_order": {"agree": 6, "disagree": 0}, "mean_difference": -12.6, "mean_absolute_difference_as_percent_of_the_mean_size": 5.3, "mean_absolute_difference_in_changes_between_members_as_percent_of_their_mean_size": 6.4}, "ωB97M(2) against ωB97M-V": {"on_each_member's_sign": {"agree": 4, "disagree": 0}, "on_each_pair's_order": {"agree": 6, "disagree": 0}, "mean_difference": 4.25, "mean_absolute_difference_as_percent_of_the_mean_size": 1.8, "mean_absolute_difference_in_changes_between_members_as_percent_of_their_mean_size": 4.3}, "CCSD(T) against ωB97M-V": {"on_each_member's_sign": {"agree": 4, "disagree": 0}, "on_each_pair's_order": {"agree": 6, "disagree": 0}, "mean_difference": 5.08, "mean_absolute_difference_as_percent_of_the_mean_size": 2.1, "mean_absolute_difference_in_changes_between_members_as_percent_of_their_mean_size": 6.9}}}]}